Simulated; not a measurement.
{"material": "amorphous SiO₂/largely crystalline HfO₂ with an oxide layer of 75% Ba and 25% Y", "family": "dipole layers between amorphous silica and largely crystalline hafnia", "design": {"dopant": "Ba", "codopant": "Y", "share": 25}, "added_cations_1e14_per_cm2": {"Ba": 5.44, "Y": 1.81}, "method": "Learned potentials made this structure. NEP89 quenched the two films, and PET-MAD relaxed them, and then, with every mass set to 25 u, melted the middle of the stack at 5000 K, held it at 3200 K for 4.5 ps, cooled it to 1400 K in 9 ps and then to 100 K, and relaxed it. r²SCAN at 500 eV (PAW, Γ point, dipole correction) then relaxed it for up to 12 steps, towards 0.12 eV/Å. Atoms tagged 0 stayed where the potentials put them, and those tagged 2 moved as one body. The undoped stacks' and crystalline oxides' values were calculated beforehand in the DFT code, with the same PAW files. A threshold shift is the vacuum step of a blank, which is the same stack with a layer of HfO₂, less this stack's.", "check_against_measurements": "This method missed its check: for six elements, differences between mean shifts were 0.32 V off, where 0.25 was allowed and predicting no change gives 0.44. That supports a large change's direction, and not its size. The other quantities are unchecked. No measured shift was compared for Ba. Measured with Y alone, in other stacks: −0.14 V for 0.1 nm of its oxide, and −0.22 V for 0.7 nm (Zheng et al., IEEE Transactions on Electron Devices, 2022).", "limits": "There is no silicon channel, gate metal or fixed charge, and the layer was put at the interface by hand. The potentials have no explicit long-range electrostatics. PET-MAD's energies favour large dipoles more than r²SCAN's do, so it probably exaggerates differences between layers. The slab's free faces can set its gap. The melt's height is fixed by an assumed volume for each oxide, which the added thickness mostly repeats.", "note": "This is one small glass. Its step scatters from glass to glass by 0.6 to 1.2 V, depending on the layer, so only the mean of many is a prediction. A state's shares are as the DFT code divides it among the atoms, and another division would give other shares.", "zero_of_the_shifts": "The blank only adds HfO₂ to HfO₂, which should shift nothing, yet its vacuum step lies 0.26 ± 0.05 V from that of the stack with no layer, for an unknown cause. So the zero of these shifts is unsure by about that much, and those from the blank were mostly more negative than the measured ones.", "threshold_shift_of_all_cells_V": {"mean": -1.22, "standard_error": 0.086, "cells": 128, "mean_from_the_stack_with_no_layer": -0.955}, "r2SCAN": {"vacuum_step_hafnia_less_silica_eV": 1.195, "slab_gap_eV": 3.096, "highest_filled_state_shares": {"O": 0.96, "Si": 0.0, "Hf": 0.04, "Ba": 0.0, "Y": 0.0}, "lowest_empty_state_shares": {"O": 0.71, "Si": 0.22, "Hf": 0.0, "Ba": 0.05, "Y": 0.01}, "threshold_shift_V": -2.56, "largest_force_left_eV_per_angstrom": 0.15, "dopants": {"Ba": {"effective_coordination_number": 5.79, "oxygen_bond_angstrom": 2.734, "share_of_its_oxygens_on_Si": 0.54, "share_of_its_oxygens_on_Hf": 0.54}, "Y": {"effective_coordination_number": 5.12, "oxygen_bond_angstrom": 2.257, "share_of_its_oxygens_on_Si": 0.55, "share_of_its_oxygens_on_Hf": 0.64}}, "Si_O_Si_bridges": 41, "oxygens_on_one_Si": 14, "O_O_bonds": 0}, "structure_from_the_learned_potentials": {"cell_angstrom": [10.5, 10.5, 30.0], "elements": "O O O O O Si Si O Si Si Si Si O O O O O O Si O O O Si O Si Si O Si Si O O O O O O Si O O O O Si O O O O Si Si Si O O O Si Si Si O O O O O O O Si O O O Si O O Si Si O O Hf O O O Hf Hf O O O O Hf O O Hf O O Hf O Hf O O O Hf O O O O O Hf Hf O O O O O O O Hf O O O O O O O Hf Hf Hf Hf O O O O O Hf O O Hf Hf O O Hf Hf O O Hf Hf O Hf Hf O O Ba O Ba O Ba O Ba O O Ba Ba Y O O Y O O", "tags": "00011101110100101100001110110011101000110001010010101100001001111000111112211211212111211122221112222112222221121112112221112222221211211211122111111111111111111", "positions_angstrom": [[0.65, 7.372, 8.824], [7.923, 1.244, 9.053], [8.606, 9.774, 6.04], [3.486, 1.657, 13.344], [2.826, 9.417, 10.696], [7.697, 6.743, 10.216], [7.054, 9.508, 6.483], [6.473, 7.558, 10.918], [7.81, 2.896, 9.437], [5.392, 6.89, 11.959], [3.577, 5.791, 7.415], [7.544, 10.047, 15.07], [9.646, 9.429, 8.348], [1.666, 3.479, 5.488], [8.95, 7.775, 10.331], [0.365, 2.667, 7.586], [1.044, 2.801, 13.103], [4.584, 5.7, 11.112], [6.63, 6.561, 7.218], [2.725, 1.775, 7.11], [2.504, 6.864, 6.816], [7.392, 6.573, 8.663], [1.909, 1.398, 13.189], [1.612, 1.007, 11.585], [2.521, 4.478, 15.222], [6.426, 0.661, 8.79], [5.677, 0.383, 10.16], [8.841, 4.233, 11.792], [10.016, 9.482, 6.78], [9.395, 3.806, 5.715], [8.963, 3.096, 10.596], [8.014, 5.434, 11.036], [4.296, 8.006, 12.329], [0.58, 0.2, 6.596], [2.18, 5.613, 16.379], [1.262, 1.297, 7.599], [8.175, 3.65, 8.028], [7.003, 2.709, 5.789], [6.364, 3.187, 10.017], [2.277, 6.93, 10.974], [0.353, 3.848, 6.439], [1.536, 0.612, 9.028], [5.041, 6.431, 7.507], [1.739, 8.423, 13.02], [3.737, 4.37, 6.669], [7.281, 7.065, 14.47], [5.783, 1.675, 6.098], [3.136, 2.977, 6.104], [1.755, 3.235, 15.9], [4.432, 2.27, 5.371], [1.22, 0.394, 14.242], [7.929, 3.869, 6.442], [3.047, 5.627, 10.491], [1.556, 10.38, 10.479], [6.676, 9.743, 8.056], [6.801, 7.912, 6.313], [5.627, 1.62, 7.733], [6.175, 0.134, 5.656], [4.128, 4.293, 15.012], [0.434, 5.36, 7.056], [0.163, 8.031, 6.363], [10.156, 8.431, 9.502], [0.226, 9.452, 10.632], [8.162, 3.768, 13.147], [8.831, 7.254, 14.088], [0.928, 6.899, 7.269], [2.892, 5.455, 8.846], [7.207, 5.324, 6.331], [2.76, 8.224, 11.843], [1.277, 4.277, 12.532], [2.336, 4.338, 11.236], [1.854, 5.09, 13.822], [9.666, 9.397, 17.726], [1.485, 0.186, 22.616], [10.229, 8.292, 24.626], [9.077, 2.252, 16.688], [4.964, 5.669, 20.391], [3.232, 1.603, 23.1], [1.087, 8.594, 16.397], [1.878, 2.379, 18.871], [6.733, 0.233, 24.571], [6.681, 6.763, 20.854], [10.23, 6.852, 23.103], [4.409, 6.867, 16.094], [3.328, 1.466, 20.892], [10.082, 2.389, 18.336], [4.98, 7.966, 22.812], [10.223, 1.385, 20.826], [1.542, 0.758, 20.242], [2.216, 9.429, 20.094], [4.981, 9.439, 24.201], [8.492, 5.438, 22.617], [3.231, 0.234, 24.572], [8.478, 7.964, 22.815], [5.232, 4.962, 16.64], [3.965, 3.72, 17.667], [8.294, 2.42, 19.194], [6.727, 8.292, 24.629], [4.981, 2.718, 22.809], [6.733, 5.482, 24.572], [4.982, 4.189, 24.2], [2.08, 4.474, 18.244], [7.681, 9.248, 20.518], [10.234, 5.483, 24.576], [3.232, 5.484, 24.574], [3.232, 8.294, 24.627], [8.492, 0.186, 22.617], [1.484, 5.436, 22.617], [10.234, 0.232, 24.574], [8.456, 7.544, 20.12], [10.203, 6.806, 21.012], [8.482, 2.715, 22.814], [2.004, 6.63, 18.663], [6.585, 1.325, 21.023], [6.975, 6.116, 15.766], [1.481, 7.964, 22.816], [10.323, 8.532, 19.356], [2.754, 7.578, 17.036], [3.23, 6.854, 23.101], [6.729, 6.853, 23.103], [1.482, 9.439, 24.202], [8.142, 7.813, 18.126], [6.556, 3.438, 16.453], [6.259, 6.519, 13.268], [4.986, 0.19, 22.616], [10.233, 3.042, 24.624], [8.482, 9.438, 24.202], [6.73, 3.043, 24.625], [1.484, 2.715, 22.812], [1.484, 4.188, 24.201], [8.258, 0.656, 20.463], [3.234, 3.042, 24.626], [3.384, 7.025, 20.971], [4.326, 2.742, 19.598], [6.731, 1.605, 23.101], [4.06, 8.928, 17.686], [5.376, 6.144, 18.395], [8.485, 4.188, 24.201], [1.473, 7.595, 20.366], [3.201, 4.509, 19.948], [7.119, 1.808, 17.554], [10.233, 1.602, 23.1], [4.983, 5.439, 22.615], [5.299, 1.434, 18.401], [6.0, 2.524, 13.981], [8.193, 0.085, 18.355], [4.093, 2.279, 10.382], [9.006, 9.673, 15.716], [9.391, 4.5, 15.486], [0.447, 0.439, 18.27], [7.834, 10.12, 11.327], [6.622, 0.459, 16.041], [7.631, 0.221, 13.633], [4.947, 9.562, 20.414], [2.812, 1.004, 16.56], [0.23, 8.894, 14.429], [10.35, 4.852, 12.059], [5.746, 3.893, 20.163], [6.013, 7.964, 17.175], [6.728, 8.572, 15.007], [0.088, 4.282, 18.127]]}, "structure_after_r2SCAN": {"cell_angstrom": [10.5, 10.5, 30.0], "elements": "O O O O O Si Si O Si Si Si Si O O O O O O Si O O O Si O Si Si O Si Si O O O O O O Si O O O O Si O O O O Si Si Si O O O Si Si Si O O O O O O O Si O O O Si O O Si Si O O Hf O O O Hf Hf O O O O Hf O O Hf O O Hf O Hf O O O Hf O O O O O Hf Hf O O O O O O O Hf O O O O O O O Hf Hf Hf Hf O O O O O Hf O O Hf Hf O O Hf Hf O O Hf Hf O Hf Hf O O Ba O Ba O Ba O Ba O O Ba Ba Y O O Y O O", "tags": "00011101110100101100001110110011101000110001010010101100001001111000111112211211212111211122221112222112222221121112112221112222221211211211122111111111111111111", "positions_angstrom": [[0.65, 7.372, 8.824], [7.923, 1.244, 9.053], [8.606, 9.774, 6.04], [3.406, 2.011, 12.931], [2.829, 9.716, 10.836], [7.652, 6.83, 10.206], [7.054, 9.508, 6.483], [6.439, 7.718, 10.828], [7.799, 2.903, 9.444], [5.392, 7.096, 11.935], [3.577, 5.791, 7.415], [7.478, 10.585, 14.886], [9.646, 9.429, 8.348], [1.666, 3.479, 5.488], [8.945, 7.798, 10.32], [0.365, 2.667, 7.586], [0.957, 3.104, 13.032], [4.605, 5.869, 11.124], [6.63, 6.561, 7.218], [2.725, 1.775, 7.11], [2.504, 6.864, 6.816], [7.392, 6.573, 8.663], [1.833, 1.72, 13.051], [1.289, 1.202, 11.542], [2.439, 4.933, 15.107], [6.426, 0.661, 8.79], [5.67, 0.388, 10.15], [8.833, 4.383, 11.732], [10.016, 9.482, 6.78], [9.395, 3.806, 5.715], [8.941, 3.199, 10.578], [7.872, 5.506, 11.016], [4.308, 8.205, 12.329], [0.58, 0.2, 6.596], [2.146, 6.079, 16.256], [1.262, 1.297, 7.599], [8.175, 3.65, 8.028], [7.003, 2.709, 5.789], [6.341, 3.176, 10.001], [2.383, 7.185, 10.854], [0.353, 3.848, 6.439], [1.536, 0.612, 9.028], [5.041, 6.431, 7.507], [1.718, 8.571, 13.017], [3.737, 4.37, 6.669], [7.263, 7.558, 14.386], [5.783, 1.675, 6.098], [3.136, 2.977, 6.104], [1.717, 3.662, 15.737], [4.432, 2.27, 5.371], [1.31, 0.718, 14.18], [7.929, 3.869, 6.442], [3.076, 5.797, 10.479], [1.467, 10.509, 10.532], [6.676, 9.743, 8.056], [6.801, 7.912, 6.313], [5.627, 1.62, 7.733], [6.175, 0.134, 5.656], [4.039, 4.823, 14.825], [0.434, 5.36, 7.056], [0.163, 8.031, 6.363], [10.164, 8.44, 9.511], [0.232, 9.457, 10.633], [8.234, 3.993, 13.132], [8.799, 7.752, 13.947], [0.928, 6.899, 7.269], [2.892, 5.455, 8.846], [7.207, 5.324, 6.331], [2.772, 8.423, 11.867], [1.203, 4.569, 12.456], [2.326, 4.562, 11.23], [1.691, 5.475, 13.708], [9.586, 10.071, 17.563], [1.244, 0.967, 22.361], [9.988, 9.072, 24.371], [8.986, 2.85, 16.491], [4.772, 6.399, 20.176], [2.991, 2.383, 22.844], [0.976, 9.053, 16.322], [1.613, 3.043, 18.757], [6.492, 1.013, 24.316], [6.418, 7.614, 20.622], [9.989, 7.632, 22.847], [4.315, 7.453, 15.816], [3.158, 2.15, 20.664], [9.951, 3.011, 18.199], [4.739, 8.746, 22.557], [9.986, 2.102, 20.512], [1.37, 1.42, 20.089], [2.053, 10.104, 19.846], [4.74, 10.22, 23.946], [8.251, 6.218, 22.362], [2.99, 1.014, 24.317], [8.237, 8.744, 22.56], [5.096, 5.55, 16.465], [3.923, 4.324, 17.582], [8.052, 3.168, 18.93], [6.486, 9.072, 24.374], [4.74, 3.498, 22.554], [6.492, 6.262, 24.316], [4.74, 4.969, 23.944], [2.031, 4.986, 18.207], [7.392, 10.075, 20.263], [9.993, 6.263, 24.321], [2.99, 6.264, 24.319], [2.991, 9.074, 24.372], [8.251, 0.966, 22.362], [1.242, 6.216, 22.362], [9.992, 1.012, 24.319], [8.232, 8.351, 19.968], [9.97, 7.513, 20.769], [8.241, 3.495, 22.559], [1.831, 7.192, 18.524], [6.25, 2.19, 20.728], [6.944, 6.732, 15.744], [1.24, 8.745, 22.56], [10.098, 9.378, 19.309], [2.685, 8.063, 16.888], [2.989, 7.634, 22.846], [6.488, 7.633, 22.847], [1.241, 10.219, 23.946], [7.981, 8.552, 17.97], [6.427, 4.033, 16.168], [6.313, 6.811, 13.222], [4.745, 0.97, 22.361], [9.992, 3.822, 24.368], [8.241, 10.218, 23.946], [6.489, 3.824, 24.37], [1.243, 3.495, 22.557], [1.243, 4.968, 23.946], [7.996, 1.459, 20.228], [2.993, 3.823, 24.371], [3.162, 7.748, 20.741], [4.592, 3.344, 19.647], [6.49, 2.385, 22.846], [3.917, 9.516, 17.461], [5.088, 6.861, 18.159], [8.244, 4.968, 23.946], [1.257, 8.279, 20.145], [3.2, 5.026, 19.885], [7.046, 2.451, 17.272], [9.992, 2.382, 22.844], [4.742, 6.219, 22.36], [5.266, 2.077, 18.218], [5.926, 3.046, 13.781], [8.205, 0.839, 18.182], [4.025, 2.28, 10.384], [8.947, 10.223, 15.504], [9.405, 5.045, 15.392], [0.4, 1.079, 17.999], [7.796, 10.16, 11.406], [6.541, 0.925, 15.901], [7.529, 0.802, 13.466], [4.714, 10.181, 20.201], [2.745, 1.492, 16.616], [0.207, 9.299, 14.358], [10.309, 5.104, 11.846], [5.822, 4.778, 19.958], [5.881, 8.599, 16.952], [6.679, 9.099, 14.73], [-0.003, 4.877, 17.885]]}, "run_times": ["melt and quench of 2 cells with the learned potential PET-MAD, 64 runs (161 atoms): 1,936 to 6,638 s each on 4 vCPUs (AMD EPYC, Intel Xeon).", "r²SCAN relaxation, 128 runs (161 atoms): 107 to 960 s each on 16 vCPUs (AMD EPYC, Intel Xeon).", "HSE06 single point, 4 runs (161 atoms): 423 to 945 s each on 16 vCPUs (AMD EPYC, Intel Xeon)."]}